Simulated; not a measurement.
{"material": "amorphous SiO₂/largely crystalline HfO₂ with an oxide layer of 75% Tl and 25% Ti", "family": "dipole layers between amorphous silica and largely crystalline hafnia", "design": {"dopant": "Tl", "codopant": "Ti", "share": 25}, "added_cations_1e14_per_cm2": {"Ti": 1.81, "Tl": 5.44}, "method": "Learned potentials made this structure. NEP89 quenched the two films, and PET-MAD relaxed them, and then, with every mass set to 25 u, melted the middle of the stack at 5000 K, held it at 3200 K for 4.5 ps, cooled it to 1400 K in 9 ps and then to 100 K, and relaxed it. r²SCAN at 500 eV (PAW, Γ point, dipole correction) then relaxed it for up to 12 steps, towards 0.12 eV/Å. Atoms tagged 0 stayed where the potentials put them, and those tagged 2 moved as one body. The undoped stacks' and crystalline oxides' values were calculated beforehand in the DFT code, with the same PAW files. A threshold shift is the vacuum step of a blank, which is the same stack with a layer of HfO₂, less this stack's.", "check_against_measurements": "This method missed its check: for six elements, differences between mean shifts were 0.32 V off, where 0.25 was allowed and predicting no change gives 0.44. That supports a large change's direction, and not its size. The other quantities are unchecked. Measured with Ti alone, in other stacks: about +0.25 V for 1 nm of its oxide (Maeng et al., Applied Physics Letters 96, 082905, 2010). No measured shift was compared for Tl.", "limits": "There is no silicon channel, gate metal or fixed charge, and the layer was put at the interface by hand. The potentials have no explicit long-range electrostatics. PET-MAD's energies favour large dipoles more than r²SCAN's do, so it probably exaggerates differences between layers. The slab's free faces can set its gap. The melt's height is fixed by an assumed volume for each oxide, which the added thickness mostly repeats.", "note": "This is one small glass. Its step scatters from glass to glass by 0.6 to 1.2 V, depending on the layer, so only the mean of many is a prediction. A state's shares are as the DFT code divides it among the atoms, and another division would give other shares.", "zero_of_the_shifts": "The blank only adds HfO₂ to HfO₂, which should shift nothing, yet its vacuum step lies 0.26 ± 0.05 V from that of the stack with no layer, for an unknown cause. So the zero of these shifts is unsure by about that much, and those from the blank were mostly more negative than the measured ones.", "threshold_shift_of_all_cells_V": {"mean": -0.962, "standard_error": 0.072, "cells": 125, "mean_from_the_stack_with_no_layer": -0.69}, "r2SCAN": {"vacuum_step_hafnia_less_silica_eV": -0.005, "slab_gap_eV": 3.066, "highest_filled_state_shares": {"O": 0.64, "Si": 0.01, "Hf": 0.02, "Tl": 0.32, "Ti": 0.01}, "lowest_empty_state_shares": {"O": 0.28, "Si": 0.02, "Hf": 0.03, "Tl": 0.52, "Ti": 0.16}, "threshold_shift_V": -0.762, "largest_force_left_eV_per_angstrom": 0.079, "dopants": {"Ti": {"effective_coordination_number": 5.09, "oxygen_bond_angstrom": 1.956, "share_of_its_oxygens_on_Si": 0.09, "share_of_its_oxygens_on_Hf": 0.91}, "Tl": {"effective_coordination_number": 3.25, "oxygen_bond_angstrom": 2.58, "share_of_its_oxygens_on_Si": 0.38, "share_of_its_oxygens_on_Hf": 0.62}}, "Si_O_Si_bridges": 45, "oxygens_on_one_Si": 5, "O_O_bonds": 0}, "structure_from_the_learned_potentials": {"cell_angstrom": [10.5, 10.5, 29.0], "elements": "O Si Si O O Si Si O O Si O O O O O O Si Si O O O O O Si O O O O O Si O O Si Si Si O O O O O Si O Si O O Si O Si O O O O O O Si Si Si O Si O Si O O O O O Si Si Si O O O O O Hf O O O O O Hf O Hf O Hf O O O O Hf O O O O O Hf O Hf Hf O Hf O O Hf Hf O O O O Hf O O Hf O O Hf Hf O Hf Hf O Hf Hf O O O Hf O O O O Hf O Hf O O Hf Hf O O O O O O O O Tl Tl Ti Tl Tl Ti O O O Tl O O Tl", "tags": "100010010110110111110011000011111010011100101100100110011100101100100111222212212121221211222221122221211212112212211212111111212112211222111111111111111111111", "positions_angstrom": [[2.378, 4.372, 10.066], [0.858, 0.258, 6.552], [0.683, 7.931, 6.205], [0.767, 7.976, 7.835], [7.828, 2.901, 12.966], [5.648, 7.048, 6.459], [1.409, 3.101, 6.618], [4.332, 5.818, 12.902], [6.904, 7.275, 5.407], [2.72, 1.373, 11.984], [0.171, 8.593, 11.899], [8.52, 2.298, 8.08], [5.232, 3.921, 11.288], [2.478, 2.65, 12.974], [2.857, 6.079, 7.924], [4.338, 1.519, 11.631], [2.84, 6.344, 13.377], [5.057, 2.488, 10.595], [8.382, 7.768, 11.164], [2.005, 9.128, 10.114], [10.346, 3.455, 6.359], [1.143, 9.414, 5.671], [2.419, 10.488, 12.64], [9.382, 9.0, 10.99], [4.306, 6.373, 5.803], [8.108, 4.556, 6.858], [7.948, 8.412, 7.491], [8.141, 2.042, 5.607], [8.476, 10.359, 11.216], [7.829, 2.709, 9.484], [8.836, 5.197, 11.791], [1.52, 6.734, 10.317], [5.007, 5.528, 11.437], [8.178, 8.204, 5.871], [6.869, 10.431, 10.841], [1.36, 10.481, 8.075], [1.685, 6.778, 5.677], [1.959, 1.783, 10.577], [6.478, 9.573, 9.516], [2.598, 7.709, 12.502], [8.206, 0.493, 6.16], [6.148, 6.028, 7.607], [8.973, 3.587, 12.124], [6.993, 0.261, 7.255], [1.76, 5.223, 12.926], [1.608, 8.074, 11.288], [1.627, 2.932, 8.205], [8.802, 3.104, 6.684], [9.912, 9.278, 9.507], [5.395, 8.51, 7.188], [6.852, 3.969, 9.11], [8.963, 2.927, 10.583], [4.126, 6.199, 10.25], [9.749, 0.4, 6.675], [2.838, 5.842, 6.33], [2.509, 2.863, 9.518], [8.004, 6.236, 10.876], [6.456, 6.184, 11.314], [6.639, 9.308, 7.924], [1.596, 1.596, 5.984], [1.404, 3.738, 13.478], [2.412, 4.269, 6.045], [6.103, 10.201, 12.17], [6.602, 1.678, 10.211], [9.667, 7.594, 5.681], [8.064, 9.692, 5.166], [2.685, 5.875, 9.558], [0.899, 9.18, 8.926], [7.376, 5.182, 8.176], [8.26, 6.004, 9.266], [10.423, 3.385, 12.884], [4.124, 2.576, 9.269], [4.546, 6.593, 22.023], [4.216, 8.342, 23.834], [3.067, 10.093, 23.408], [7.024, 4.843, 23.788], [0.672, 9.944, 18.335], [9.469, 8.346, 23.831], [7.067, 10.096, 21.828], [1.606, 3.732, 15.097], [0.403, 1.343, 22.301], [3.787, 1.582, 16.348], [5.66, 4.842, 22.309], [8.423, 8.399, 19.819], [3.07, 3.093, 23.406], [1.772, 4.848, 23.784], [3.628, 4.518, 16.504], [7.073, 6.587, 21.826], [5.921, 6.578, 18.191], [7.331, 10.119, 19.651], [4.543, 3.093, 22.015], [4.542, 10.096, 22.023], [9.794, 6.597, 22.018], [1.771, 1.343, 23.774], [9.468, 4.848, 23.834], [2.084, 9.938, 19.733], [3.375, 6.643, 17.984], [8.323, 6.593, 23.411], [5.658, 1.345, 22.313], [9.466, 1.339, 23.829], [8.322, 3.094, 23.416], [0.968, 1.714, 17.023], [1.818, 3.097, 21.822], [2.116, 3.166, 19.77], [4.686, 4.818, 18.42], [7.073, 3.094, 21.83], [5.872, 1.349, 20.063], [9.794, 3.097, 22.026], [0.671, 4.858, 20.172], [9.969, 1.221, 18.468], [9.788, 10.093, 22.013], [7.027, 8.343, 23.78], [9.977, 5.012, 18.412], [1.818, 10.09, 21.821], [1.822, 6.593, 21.821], [7.348, 3.135, 19.634], [7.364, 6.618, 19.678], [4.212, 1.348, 23.834], [4.697, 8.277, 18.569], [3.07, 6.592, 23.409], [3.571, 2.954, 18.377], [4.568, 1.137, 18.425], [2.07, 6.617, 19.752], [3.276, 4.897, 19.94], [8.407, 1.376, 19.889], [3.146, 1.191, 19.913], [0.409, 4.847, 22.307], [6.087, 3.236, 18.045], [1.775, 8.345, 23.778], [1.426, 4.058, 17.945], [0.705, 8.265, 20.194], [8.321, 10.092, 23.41], [7.024, 1.347, 23.789], [1.891, 5.69, 16.543], [5.916, 8.32, 20.178], [4.214, 4.839, 23.829], [0.407, 8.347, 22.303], [5.656, 8.344, 22.31], [8.772, 6.662, 18.144], [9.953, 8.438, 16.531], [5.93, 4.809, 20.15], [0.648, 1.527, 20.078], [9.125, 3.114, 18.148], [3.284, 8.261, 20.031], [0.869, 6.698, 18.137], [8.441, 4.863, 19.858], [4.286, 9.596, 13.81], [5.208, 3.277, 14.929], [2.438, 2.758, 16.642], [1.494, 9.825, 15.817], [8.546, 6.874, 15.542], [9.831, 8.475, 18.277], [10.339, 5.301, 16.32], [2.618, 6.688, 14.924], [5.93, 9.973, 18.154], [9.098, 3.303, 15.567], [3.438, 9.892, 18.113], [8.723, 10.167, 18.087], [7.762, 0.614, 13.915]]}, "structure_after_r2SCAN": {"cell_angstrom": [10.5, 10.5, 29.0], "elements": "O Si Si O O Si Si O O Si O O O O O O Si Si O O O O O Si O O O O O Si O O Si Si Si O O O O O Si O Si O O Si O Si O O O O O O Si Si Si O Si O Si O O O O O Si Si Si O O O O O Hf O O O O O Hf O Hf O Hf O O O O Hf O O O O O Hf O Hf Hf O Hf O O Hf Hf O O O O Hf O O Hf O O Hf Hf O Hf Hf O Hf Hf O O O Hf O O O O Hf O Hf O O Hf Hf O O O O O O O O Tl Tl Ti Tl Tl Ti O O O Tl O O Tl", "tags": "100010010110110111110011000011111010011100101100100110011100101100100111222212212121221211222221122221211212112212211212111111212112211222111111111111111111111", "positions_angstrom": [[2.364, 4.383, 10.053], [0.858, 0.258, 6.552], [0.683, 7.931, 6.205], [0.767, 7.976, 7.835], [7.84, 2.93, 12.914], [5.648, 7.048, 6.459], [1.409, 3.101, 6.618], [4.345, 5.868, 12.905], [6.904, 7.275, 5.407], [2.73, 1.419, 11.988], [0.178, 8.608, 11.885], [8.52, 2.298, 8.08], [5.225, 3.942, 11.286], [2.514, 2.73, 12.935], [2.857, 6.079, 7.924], [4.344, 1.525, 11.62], [2.843, 6.396, 13.342], [5.059, 2.507, 10.599], [8.389, 7.781, 11.14], [2.014, 9.14, 10.1], [10.346, 3.455, 6.359], [1.143, 9.414, 5.671], [2.39, 10.558, 12.672], [9.379, 9.021, 10.991], [4.306, 6.373, 5.803], [8.108, 4.556, 6.858], [7.948, 8.412, 7.491], [8.141, 2.042, 5.607], [8.456, 10.36, 11.23], [7.818, 2.704, 9.481], [8.844, 5.212, 11.751], [1.512, 6.752, 10.297], [5.01, 5.548, 11.445], [8.178, 8.204, 5.871], [6.852, 10.412, 10.864], [1.36, 10.481, 8.075], [1.685, 6.778, 5.677], [1.967, 1.796, 10.574], [6.489, 9.575, 9.51], [2.641, 7.757, 12.45], [8.206, 0.493, 6.16], [6.148, 6.028, 7.607], [8.985, 3.6, 12.068], [6.993, 0.261, 7.255], [1.78, 5.284, 12.837], [1.611, 8.09, 11.273], [1.627, 2.932, 8.205], [8.802, 3.104, 6.684], [9.914, 9.306, 9.508], [5.395, 8.51, 7.188], [6.852, 3.969, 9.11], [8.974, 2.934, 10.54], [4.123, 6.206, 10.25], [9.749, 0.4, 6.675], [2.838, 5.842, 6.33], [2.513, 2.875, 9.518], [8.006, 6.251, 10.856], [6.459, 6.198, 11.289], [6.639, 9.308, 7.924], [1.596, 1.596, 5.984], [1.406, 3.803, 13.377], [2.412, 4.269, 6.045], [6.043, 10.166, 12.155], [6.594, 1.689, 10.21], [9.667, 7.594, 5.681], [8.064, 9.692, 5.166], [2.684, 5.884, 9.562], [0.899, 9.18, 8.926], [7.376, 5.182, 8.176], [8.264, 6.014, 9.245], [10.464, 3.411, 12.742], [4.13, 2.601, 9.265], [4.285, 6.713, 21.898], [3.955, 8.463, 23.709], [2.806, 10.213, 23.283], [6.764, 4.963, 23.663], [0.401, 10.057, 18.199], [9.208, 8.466, 23.706], [6.806, 10.217, 21.704], [1.455, 3.817, 15.001], [0.142, 1.463, 22.177], [3.674, 1.691, 16.28], [5.399, 4.962, 22.185], [8.173, 8.516, 19.681], [2.809, 3.213, 23.281], [1.511, 4.969, 23.659], [3.443, 4.615, 16.417], [6.812, 6.707, 21.702], [5.663, 6.7, 18.082], [7.076, 10.234, 19.536], [4.282, 3.213, 21.89], [4.281, 10.216, 21.899], [9.534, 6.717, 21.894], [1.51, 1.463, 23.649], [9.207, 4.969, 23.71], [1.813, 10.046, 19.61], [3.115, 6.735, 17.883], [8.062, 6.714, 23.286], [5.397, 1.466, 22.188], [9.205, 1.459, 23.705], [8.061, 3.214, 23.292], [0.833, 1.851, 16.976], [1.557, 3.217, 21.697], [1.857, 3.28, 19.653], [4.429, 4.956, 18.35], [6.812, 3.214, 21.705], [5.636, 1.488, 19.924], [9.533, 3.217, 21.901], [0.408, 4.974, 20.033], [9.712, 1.33, 18.361], [9.527, 10.214, 21.888], [6.766, 8.463, 23.655], [9.72, 5.127, 18.28], [1.557, 10.21, 21.696], [1.561, 6.713, 21.697], [7.11, 3.251, 19.515], [7.108, 6.732, 19.561], [3.951, 1.468, 23.709], [4.435, 8.388, 18.466], [2.809, 6.712, 23.284], [3.359, 3.064, 18.302], [4.302, 1.21, 18.332], [1.796, 6.733, 19.641], [3.012, 5.015, 19.848], [8.173, 1.486, 19.776], [2.888, 1.286, 19.802], [0.148, 4.968, 22.182], [5.879, 3.413, 17.897], [1.514, 8.465, 23.654], [1.227, 4.204, 17.812], [0.442, 8.377, 20.059], [8.06, 10.213, 23.285], [6.763, 1.468, 23.664], [1.684, 5.793, 16.458], [5.668, 8.441, 20.054], [3.954, 4.959, 23.704], [0.146, 8.467, 22.178], [5.395, 8.465, 22.185], [8.512, 6.766, 18.014], [9.672, 8.541, 16.386], [5.684, 4.925, 20.031], [0.395, 1.639, 19.952], [8.891, 3.221, 18.02], [3.024, 8.373, 19.917], [0.61, 6.815, 18.0], [8.193, 4.978, 19.731], [4.195, 9.659, 13.911], [5.427, 3.413, 15.311], [2.323, 2.873, 16.557], [1.234, 9.935, 15.748], [8.297, 6.905, 15.401], [9.55, 8.582, 18.138], [10.106, 5.376, 16.174], [2.528, 6.768, 14.86], [5.662, 10.076, 18.05], [9.349, 3.194, 15.454], [3.156, 9.983, 17.986], [8.452, 10.29, 17.954], [7.514, 0.754, 14.01]]}, "run_times": ["melt and quench of 2 cells with the learned potential PET-MAD, 64 runs (159 atoms): 1,997 to 5,311 s each on 4 vCPUs (AMD EPYC, Intel Xeon).", "r²SCAN relaxation, 125 runs (159 atoms): 112 to 1,273 s each on 16 vCPUs (AMD EPYC, Intel Xeon).", "HSE06 single point, 4 runs (159 atoms): 459 to 720 s each on 16 vCPUs (AMD EPYC)."]}